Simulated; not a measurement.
{"formula": "SrAu2GeSe2S2", "space_group": "C2", "property": "piezoelectric response", "method": {"name": "r²SCAN+rVV10, from the Berry phases and stresses of strained cells, the Born charges and the vibrations at Γ, at 0 K, with the response to a field in r²SCAN", "program": "dft", "known_error": "In our tests of r²SCAN on three crystals like wurtzite, d₃₃ was 2 to 20% from the measured one, and a soft crystal's coefficients, or those whose electrons' and atoms' parts largely cancel, can be much further off."}, "notes": ["The coefficients are the independent ones of one domain, in Voigt's notation, with x along a and y in the plane of a and b. e is for a held strain, and d for a free crystal. Both change sign in the inverted crystal.", "The values leave out spin–orbit coupling."], "caution": "Some of these results are doubtful; see the notes after them.", "values": {"largest_longitudinal_e_C_per_m2": null, "largest_longitudinal_d_pC_per_N": null, "largest_shear_d_pC_per_N": null, "size_of_hydrostatic_d_pC_per_N": null, "largest_longitudinal_g_mV_m_per_N": null, "largest_thickness_coupling_k2_percent": null, "largest_shear_thickness_coupling_k2_percent": null, "largest_clamped_film_e31f_C_per_m2": null, "largest_harvesting_figure_GPa": null, "e_C_per_m2": null, "d_pC_per_N": null}, "structure": {"cell": {"a": 10.358, "b": 7.616, "c": 6.485, "beta": 128.1}, "sites": [["Sr", "2a", 0, 0, 0], ["Au", "2b", 0, 0.3077, 0.5], ["Au", "2b", 0, 0.694, 0.5], ["Ge", "2a", 0, 0.5133, 0], ["Se", "4c", 0.1757, 0.3285, 0.9761], ["S", "4c", 0.1581, 0.6838, 0.3571]], "relaxed_in": "r²SCAN+rVV10", "starting_structure": "a calculated one from the Open Quantum Materials Database"}, "ground_state": {"method": "r²SCAN+rVV10", "program": "dft", "energy_above_hull_meV_per_atom": 55, "magnetic_order": "none"}, "notes_on_the_results": {"notes": ["The numbers that follow are only as calculated, and are too unsure to count as results. With the atoms free, the lowest eigenvalue of the elastic constants, which counts a shear's constant twice, is 0.7 GPa. That rests on the vibration at 26 cm⁻¹, a small error in which would change it greatly, so the calculation can't tell whether the crystal is mechanically stable.", "Piezoelectric stress coefficients, with x along a and y in the plane of a and b: e₁₄ = −0.51, e₁₆ = 0.41, e₂₁ = 0.08, e₂₂ = −0.05, e₂₃ = −0.14, e₂₅ = −0.04, e₃₄ = −0.96 and e₃₆ = 0.11 C/m². Strain coefficients, for a free crystal, as calculated but too unsure to count: d₁₄ = −1206, d₁₆ = −227, d₂₁ = 3.2, d₂₂ = −0.6, d₂₃ = −4.4, d₂₅ = −3.9, d₃₄ = −2722 and d₃₆ = −590 pC/N.", "Elastic constants, with the atoms free and no field: C₁₁ = 57.9, C₁₂ = 22.6, C₁₃ = 30.6, C₂₂ = 52.9, C₂₃ = 18.0, C₃₃ = 62.2, C₄₄ = 0.8, C₅₅ = 13.1, C₆₆ = 10.2, C₁₅ = −11.8, C₂₅ = 2.4, C₃₅ = −12.5 and C₄₆ = −2.3 GPa.", "The longitudinal e is largest in size along (x, y, z) = (0.11, 0.58, 0.80), at −0.83 C/m². Of that, −0.20 comes from the electrons with the atoms held, and −0.63 from the atoms' shifts, to which the vibration at 26 cm⁻¹ (71% Sr and 14% Au, by kinetic energy) gives −0.59.", "A plate's most nearly longitudinal thickness vibration has a coupling k² of up to 11.4%, with the plate's normal along (x, y, z) = (0.19, 0.68, 0.71). Along it, the static permittivity with the cell held is 15.9, and the stiffness against stretching is 36 GPa. A shear thickness vibration's k² is too unsure to count as a result, since a small error in the forces would change it by more than a quarter.", "A clamped film's transverse coefficient e₃₁,f is too unsure to count as a result, since a small error in the forces would change it by more than a quarter.", "The strain coefficients d are too unsure to count one by one, since together they would change by more than a quarter with C₁₁, C₂₂, … C₆₆ each 1 GPa stiffer and the vibrations stiffer by their likely error. Most of that change comes from the elastic constants. So stiffened, the largest longitudinal d would be 119 pC/N, a plate's largest voltage coefficient g would be 448 mV m/N and the largest shear coefficient would be 304 pC/N. The hydrostatic coefficient, which is the polarisation that an equal pressure on all sides gives, is less sensitive, and is 1.8 pC/N in size. For a field along the polar axis, in whichever sense gives the larger result, the least of the three principal strain coefficients is −3.6 pC/N.", "Those oversensitive figures came out as follows: the shear k² 93.8%, e₃₁,f 5.47 C/m², e₃₁,f²/ε 26.7 GPa, the largest longitudinal d 1161.1 pC/N, a plate's largest g 814.5 mV m/N and the largest shear coefficient 3011.4 pC/N.", "The remaining notes are on the crystal's structure and ground state.", "At its size, the gap in r²SCAN+rVV10 is typically 20 to 40% too narrow, by our tests, and can be under half the real one."]}, "run_times": {"this_property": ["r²SCAN+rVV10 finite-difference Γ-point phonons with their ground state, 2 runs (8 atoms): 2.2 min (108 k-points) and 9.2 min (500 k-points) on 16 vCPUs (Intel Xeon).", "r²SCAN DFPT permittivity and Born charges with their ground state (8 atoms, 108 k-points, further k-points of its own for the field's response): 46 s on 16 vCPUs (AMD EPYC).", "r²SCAN+rVV10 single point with Berry-phase polarisation, 9 runs (8 atoms, 5×5×5 k-mesh): 19 to 71 s each on 4 vCPUs (Intel Xeon), summing to 8.4 min.", "Together these used 3.8 vCPU-hours."]}}